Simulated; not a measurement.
{"property": "formation energy and charge levels of a defect in a 2D semiconductor or insulator", "host": "monolayer WSe₂ (2H) under 2% biaxial compression", "formula": "WSe2", "defect": "an adatom of Pd", "symbol": "Pd_ad", "series": ["Adatoms on monolayer WSe₂ under 2% biaxial compression, with what is put in changing", "Pd_ad in monolayer WSe₂, with the biaxial strain changing"], "method": "Plane-wave PAW DFT in our DFT code, on a free-standing monolayer that repeats only in its plane, with no symmetry and no vibrations. r²SCAN+rVV10 made 89 rough relaxations in a cell of 48 sites at one k-point, from different sites, remade bonds, random moves and net spins, and from the lowest neutral shapes among 120 relaxations in a learned potential. The search had no starts from the learned potential PET-MAD. In 3,051 other cases its starts gave a neutral form over 0.1 eV (4% of a typical gap) below the other first starts' in 1.0%, and such a form of another defect in 2.4%. That test covered only neutral states. r²SCAN+rVV10 relaxed the lowest few at each charge in the main cell of 108 sites at Γ, and HSE06, which has no dispersion here, relaxed the lowest few of those, and each charge's shape at the next. r²SCAN+rVV10 also tried HSE06's lowest. rev-vdW-DF2 relaxed only r²SCAN+rVV10's lowest, or failing that HSE06's. Each of these three functionals has its own lattice, which is strained and held. Forces were brought under 0.025 eV/Å. The charges from −2 to +2 were tried. The screened hybrid is a single point on HSE06's structure. It is r²SCAN with a share of exact exchange that follows the sheet's calculated screening, from 7% at short range to 100% at long range. Spin–orbit coupling is only in the values that name it, which are single points with any moment along the normal. Each listed charge's lowest state in the main cell was tested by our DFT code's search for lower electronic states. A charged cell is corrected to a lone defect by our own form of the dielectric-slab correction (after Komsa and others, Phys. Rev. X 4, 031044), with r²SCAN+rVV10's static polarisabilities and the far atoms' potentials.", "lab_check_and_known_error": "This kind missed its lab check for levels, sites and ionisation energies, and passed it for the type of doping. The levels were measured by tunnelling in Mo and W dichalcogenides on substrates, while these sheets are free, and are themselves uncertain by 0.1 to 0.35 eV. With spin–orbit shifts added, HSE06's one-electron levels missed 21 measured depths by 0.30 eV on average (14% of the gap, against a mark of 10%), mostly by being shallower, and ordered 87% of clearly different pairs rightly. Its charge transition levels missed 12 by 0.29 eV (15%), the screened hybrid's by 0.27 (14%), and both ordered only 55% rightly. HSE06 had the measured type of doping in 24 of 26 cases, and the site, shape or spin in 10 of 14, some of them measured on thicker crystals, and two hosts' ionisation energies missed by 3% on average. Before doubtful measurements were set aside those were 25 of 29, 10 of 15 and, for three hosts, 6%. No formation energy was checked against a measurement. In r²SCAN+rVV10, and mostly in Mo and W dichalcogenides, a cell about twice as large moved formation energies and levels by 0.02 eV on average (under 1% of the mean energy or gap), though a shallow carrier's can move by 0.2. In that functional VASP repeated 49 formation energies to 0.02 eV on average (0.7% of their mean size), and 99 levels to under 0.01 eV (0.3% of the gap). In 59 cases from across this kind, a search with three times the starts found an HSE06 state that was over 0.1 eV lower (4% of a typical gap) at 10 of 195 charges, by up to 0.85 eV, though at none in a Mo or W dichalcogenide.", "definitions": "A defect counts as named while its guests stay near their sites and no other atom leaves its own by most of a bond. Other defects of the same atoms, such as swaps, weren't searched in full. Charge transition levels are thermodynamic, between the lowest shapes and spins found at each charge, and include the weakly screened energy of charging a sheet in vacuum. Of the band gaps, only the screened hybrid's and G₀W₀'s have that energy too, so a level just beyond another method's edge (a negative depth) can be inside a free sheet's gap. The screened hybrid's depths can be a few tenths of an eV too large, as its gap is mostly wider than G₀W₀'s and lacks spin–orbit coupling. A substrate or a dielectric would narrow the gap, and make donors and acceptors shallower. A carrier spreads over the cell if its mean weight on the outer half of the atoms is over 60% of that on all. A charge that is only such a carrier isn't counted, and a method that doesn't hold a charge has no value for its levels. A defect that is positive at mid-gap acts as a donor, and one that is negative as an acceptor, while a neutral one may still be a deep trap. There two charges are given where a level lies within 0.1 eV, and a neutral defect's spread carrier counts as given up. The screening length is 2π times the in-plane polarisability. One-electron levels are Kohn–Sham eigenvalues above that method's valence band, aligned by the far atoms with no charge correction. They're among the ten bands on either side of the last filled one, less those that spread over the cell. Without spin or spin–orbit coupling each holds two electrons. HSE06's solid reservoirs have r²SCAN+rVV10's cells, which are scaled to its own minimum unless they hold layers, chains or molecules. In a limit that is rich in one of the host's elements, the monolayer sets the other's, and no further compound is considered. A method in which the monolayer is unstable against its elements has no such limits. Heights count from the bent sheet, and nearest atoms are in Å from the defect's middle, with z along the normal. Moments are Hirshfeld's. A small v is a vacancy.", "notes": ["HSE06 suits metals poorly, so its formation energies that rest on metallic Pd are less sure, though the levels don't rest on that. In HSE06, r²SCAN+rVV10 and rev-vdW-DF2 that metal has a cohesion of about 3.0, 4.4 and 4.0 eV an atom.", "At the charge +2, HSE06 didn't hold a further hole at the defect.", "In HSE06 the level to the charge -2 lies well inside the conduction band, and isn't listed.", "In the screened hybrid the charge +1 is stable over less than 0.15 eV, which is within the method's error.", "In the screened hybrid the charge -1 is stable over less than 0.15 eV, which is within the method's error."], "host_values": {"lattice_constants_Å": {"HSE06": [3.221], "r²SCAN+rVV10": [3.233], "rev-vdW-DF2": [3.238]}, "bonds_in_HSE06_Å": {"W–Se": [2.51]}, "band_gap_eV": {"HSE06": 2.15, "screened hybrid": 2.67, "r²SCAN+rVV10": 1.77, "rev-vdW-DF2": 1.55, "r²SCAN+rVV10 with spin–orbit coupling": 1.42}, "valence_band_from_the_vacuum_eV": {"HSE06": -5.4, "screened hybrid": -5.7, "r²SCAN+rVV10": -5.26, "rev-vdW-DF2": -5.24, "r²SCAN+rVV10 with spin–orbit coupling": -5.03}, "static_screening_length_in_r²SCAN+rVV10_Å": 43.5, "formation_energy_eV_per_formula_unit": {"HSE06": -1.9, "r²SCAN+rVV10": -1.58, "rev-vdW-DF2": -1.44}}, "formation_energy_when_neutral_eV": {"from fcc Pd": {"HSE06": 1.73, "r²SCAN+rVV10": 2.31, "rev-vdW-DF2": 2.19}}, "energy_released_as_the_free_neutral_atom_joins_the_sheet_eV": {"HSE06": 1.22, "r²SCAN+rVV10": 2.11, "rev-vdW-DF2": 1.84}, "charge_with_the_Fermi_level_at_mid_gap": {"HSE06": "0", "screened hybrid": "0", "r²SCAN+rVV10": "0", "rev-vdW-DF2": "0"}, "charges_stable_within_the_gap": {"HSE06": [0], "screened hybrid": [1, 0, -1]}, "charge_transition_levels": [{"transition": "(+1/0)", "from_the_vacuum_eV": {"HSE06": -5.64, "screened hybrid": -5.68}, "above_the_valence_band_eV": {"HSE06": -0.24, "screened hybrid": 0.02}, "below_the_conduction_band_eV": {"HSE06": 2.39, "screened hybrid": 2.65}}, {"transition": "(0/-1)", "caution": "Some of these results are doubtful; see the notes after them.", "from_the_vacuum_eV": {"HSE06": -3.06, "screened hybrid": -3.1, "r²SCAN+rVV10": -3.16, "rev-vdW-DF2": -3.39, "r²SCAN+rVV10 with spin–orbit coupling": -3.19}, "above_the_valence_band_eV": {"HSE06": 2.35, "screened hybrid": 2.6, "r²SCAN+rVV10": 2.1, "rev-vdW-DF2": 1.84, "r²SCAN+rVV10 with spin–orbit coupling": 1.84}, "below_the_conduction_band_eV": {"HSE06": -0.2, "screened hybrid": 0.07, "r²SCAN+rVV10": -0.34, "rev-vdW-DF2": -0.3, "r²SCAN+rVV10 with spin–orbit coupling": -0.42}, "notes_on_the_results": {"caution": ["At the charge -1 the carrier is lower when spread over the cell in r²SCAN+rVV10, where a higher state that holds it is counted."]}}], "agreement_of_the_methods": "HSE06, r²SCAN+rVV10 and rev-vdW-DF2 agree on the sign of the formation energy from the elements, and span 0.58 eV, or 25% of the largest. HSE06, screened hybrid, r²SCAN+rVV10 and rev-vdW-DF2 agree on its charge at mid-gap. From the vacuum, the 2 functionals' (+1/0) levels span 0.04 eV, or 2% of HSE06's gap. From the vacuum, the 4 functionals' (0/-1) levels span 0.33 eV, or 15% of HSE06's gap.", "states": [{"charge": 1, "method": "HSE06", "net_spin_μB": 1, "structure": "One Pd lies 1.77 Å beyond the sheet's outer plane of atoms, in line with a site of W along the normal, with 3 Se at 2.50 (×2) and 2.81 Å and 1 W at 3.48 Å.", "largest_moments_μB": ["Pd 0.56", "W 0.05", "Se 0.05", "Se 0.05"], "Bader_charges_e": ["Pd +0.30"], "one_electron_levels_in_the_gap_eV": {"HSE06": ["1.76: up, empty, 38% on W, 36% on Se, 26% on Pd", "0.31: down, empty, 50% on Pd, 27% on W, 24% on Se", "1.82: down, empty, 41% on W, 38% on Se, 22% on Pd"]}, "charge_correction_eV": 0.86, "nearest_atoms": ["Pd 0.00 0.00 3.48", "Se 1.62 -0.68 1.70", "Se -1.64 -0.68 1.70", "Se -0.01 2.17 1.69", "W -0.01 0.28 0.00"]}, {"charge": 0, "method": "HSE06", "net_spin_μB": 0, "structure": "One Pd lies 1.49 Å beyond the sheet's outer plane of atoms, in line with a site of W along the normal, with 3 Se at 2.46 Å and 1 W at 3.10 Å.", "Bader_charges_e": ["Pd +0.01"], "one_electron_levels_in_the_gap_eV": {"HSE06": [], "r²SCAN+rVV10 with spin–orbit coupling": []}, "nearest_atoms": ["Pd 0.00 0.00 3.22", "Se 0.00 1.97 1.76", "Se 1.71 -0.99 1.76", "Se -1.71 -0.99 1.76", "W 0.00 0.00 0.12"], "next_states_found": [{"higher_by_eV": {"HSE06": 0.08}, "net_spin_μB": 0, "structure": "One Pd lies 1.84 Å beyond the sheet's outer plane of atoms, in a hollow, with 3 Se at 2.60 Å."}]}, {"charge": -1, "method": "HSE06", "net_spin_μB": 1, "structure": "One Pd lies 1.87 Å beyond the sheet's outer plane of atoms, in a hollow, with 3 Se at 2.60 Å.", "largest_moments_μB": ["Pd 0.11", "W 0.07", "W 0.07", "W 0.07", "W 0.05", "W 0.05", "W 0.05"], "Bader_charges_e": ["Pd -0.11"], "one_electron_levels_in_the_gap_eV": {"HSE06": ["0.06 (×2): up, filled, 61% on Pd, 21% on Se, 18% on W", "1.79: up, filled, 44% on W, 43% on Se, 13% on Pd", "0.08 (×2): down, filled, 61% on Pd, 22% on Se, 18% on W"], "r²SCAN+rVV10 with spin–orbit coupling": ["0.03 (×2): filled", "0.07 (×2): filled", "1.26: filled"]}, "charge_correction_eV": 0.78, "nearest_atoms": ["Pd 0.00 0.00 3.57", "Se 1.58 0.91 1.73", "Se -1.59 0.91 1.73", "Se 0.00 -1.84 1.73", "W 1.60 -0.93 0.01", "W 0.00 1.85 0.01", "W -1.60 -0.93 0.01"], "next_states_found": [{"higher_by_eV": {"HSE06": 0.01}, "net_spin_μB": 1, "structure": "One Pd lies 1.66 Å beyond the sheet's outer plane of atoms, in line with a site of W along the normal, with 3 Se at 2.51 Å and 1 W at 3.32 Å."}]}], "lowest_neutral_shapes_of_the_search": [{"method": "r²SCAN+rVV10, roughly, in the small cell", "above_the_lowest_eV": 0.0, "net_spin_μB": 0, "structure": "One Pd lies 1.40 Å beyond the sheet's outer plane of atoms, in line with a site of W along the normal, with 3 Se at 2.42 Å and 1 W at 3.02 Å."}, {"method": "r²SCAN+rVV10, roughly, in the small cell", "above_the_lowest_eV": 0.17, "net_spin_μB": 0, "structure": "One Pd lies 1.74 Å beyond the sheet's outer plane of atoms, in a hollow, with 3 Se at 2.54 Å."}, {"method": "r²SCAN+rVV10, roughly, in the small cell", "above_the_lowest_eV": 0.23, "net_spin_μB": 0, "structure": "One Pd lies 1.82 Å beyond the sheet's outer plane of atoms, bridging two atoms, with 2 Se at 2.44 Å."}, {"method": "r²SCAN+rVV10, roughly, in the small cell", "above_the_lowest_eV": 0.41, "net_spin_μB": 0, "structure": "One Pd lies 2.25 Å beyond the sheet's outer plane of atoms, in line with a site of Se along the normal, with 1 Se at 2.28 Å."}], "run_times": ["r²SCAN+rVV10 single point in our DFT code (48 atoms): 22 s on 4 vCPUs (AMD EPYC).", "r²SCAN+rVV10 rough relaxations of the search, up to eight in turn, in our DFT code, 15 runs (49 atoms): 111 to 2,414 s each on 4 vCPUs (AMD EPYC 9755).", "relaxations with a learned potential, and not DFT (49 atoms): 3 s on one shared H100.", "r²SCAN+rVV10 single point in our DFT code, 5 runs (108 to 109 atoms): 87 to 153 s each on 16 vCPUs (AMD EPYC 9755, Intel Xeon, Intel Xeon 6975P-C).", "r²SCAN+rVV10 relaxation in our DFT code, 12 runs (109 atoms): 95 to 335 s each on 16 vCPUs (AMD EPYC 9755, Intel Xeon 6975P-C).", "HSE06 single point in our DFT code (108 atoms): 206 s on 16 vCPUs (Intel Xeon).", "HSE06 relaxation in our DFT code, 11 runs (109 atoms): 12 to 42 s each on one H100.", "HSE06 search for a lower electronic state in our DFT code, 6 runs (109 atoms): 45 to 67 s each on one H100.", "screened hybrid single point in our DFT code (108 atoms): 26 s on one H100.", "screened hybrid single point with a search for a lower electronic state in our DFT code, 4 runs (109 atoms): 43 to 129 s each on one H100.", "rev-vdW-DF2 single point in our DFT code (108 atoms): 39 s on 16 vCPUs (Intel Xeon).", "rev-vdW-DF2 relaxation with a search for a lower electronic state in our DFT code, 4 runs (109 atoms): 134 to 366 s each on 16 vCPUs (AMD EPYC 9755, Intel Xeon 6975P-C).", "r²SCAN+rVV10 search for a lower electronic state in our DFT code, 3 runs (109 atoms): 473 to 898 s each on 16 vCPUs (AMD EPYC 9755).", "r²SCAN+rVV10 spin–orbit single point in our DFT code (108 atoms): 21 s on one H100.", "r²SCAN+rVV10 spin–orbit single point with a search for a lower electronic state in our DFT code, 3 runs (109 atoms): 21 to 50 s each on one H100."]}